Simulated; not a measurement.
{"formula": "Rh7Sn3", "space_group": "C2/m", "property": "electric field gradients and quadrupole couplings", "method": {"name": "r²SCAN", "program": "dft", "known_error": "In our tests on 74 crystals, 83 quadrupole couplings of various elements lay typically 10% from the measured ones, and within 25% four times in five, though small ones can be far off."}, "notes": ["The gradients are for atoms at rest. Vzz is the tensor's principal value of largest size. A site's number counts its element's sites in the structure's order.", "Spin–orbit coupling is left out, which can move the gradients at and beside Sn. In our tests it moved some heavy elements' by next to nothing, and Bi's in Bi₂Se₃ by over half."], "caution": "Some of these results are doubtful; see the notes after them.", "structure": {"cell": {"a": 14.252, "b": 4.043, "c": 5.57, "beta": 105.65}, "sites": [["Rh", "2a", 0, 0, 0], ["Rh", "4i", 0.2036, 0, 0.6193], ["Rh", "4i", 0.3939, 0, 0.1813], ["Rh", "4i", 0.4043, 0, 0.6814], ["Sn", "2c", 0, 0, 0.5], ["Sn", "4i", 0.1915, 0, 0.1293]], "relaxed_in": "r²SCAN", "starting_structure": "a calculated one from the Alexandria database"}, "values": {"sites": {"Rh1": {"Vzz_1e21_V_per_m2": -4.97, "asymmetry": 0.62, "Vzz_axis": "along b"}, "Rh2": {"Vzz_1e21_V_per_m2": 3.82, "asymmetry": 0.89, "Vzz_axis": "at 50° to its shortest bond (to Sn)"}, "Rh3": {"Vzz_1e21_V_per_m2": -4.18, "asymmetry": 0.21, "Vzz_axis": "at 77° to its shortest bond (to Sn)"}, "Rh4": {"Vzz_1e21_V_per_m2": -2.69, "asymmetry": 0.03, "Vzz_axis": "at 14° to its shortest bond (to Rh)"}, "Sn1": {"Vzz_1e21_V_per_m2": 3.57, "asymmetry": 0.47}, "Sn2": {"Vzz_1e21_V_per_m2": 8.52, "asymmetry": 0.4}}}, "ground_state": {"method": "r²SCAN", "program": "dft", "energy_above_hull_meV_per_atom": 30, "magnetic_order": "none"}, "notes_on_the_results": {"notes": ["By Löwdin's projections, Rh1's d orbitals hold 8.35 electrons, and dxy + dx²−y² − (dxz + dyz)/2 − dz² is +0.03, with z along the axis of Vzz; Rh2's d orbitals hold 8.44 electrons, and dxy + dx²−y² − (dxz + dyz)/2 − dz² is −0.05, with z along the axis of Vzz; Rh3's d orbitals hold 8.38 electrons, and dxy + dx²−y² − (dxz + dyz)/2 − dz² is +0.06, with z along the axis of Vzz. These counts move charge from anions to cations, so they compare only between sites with like neighbours, and to about 0.03 electron. A positive imbalance makes Vzz more positive, but uneven p orbitals, which aren't counted, often outweigh it.", "At Sn1 and Sn2, a coarser mesh of k-points may change the gradient by up to a quarter, or by 0.04 × 10²¹ V/m² where it is small.", "Where the asymmetry is near 1, Vzz's sign and axis say little."]}, "run_times": {"this_property": ["r²SCAN single point with electric field gradients, 2 runs (10 atoms): 31 s (1,344 k-points) and 49 s (2,646 k-points) on 16 vCPUs (AMD EPYC).", "r²SCAN single point (10 atoms, 576 k-points): 28 s on 16 vCPUs (AMD EPYC).", "Together these used 29 vCPU-minutes."]}}